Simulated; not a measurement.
{"material": "amorphous SiO₂/largely crystalline HfO₂ with an oxide layer of 50% In and 50% Zr", "family": "dipole layers between amorphous silica and largely crystalline hafnia", "design": {"dopant": "Zr", "codopant": "In", "share": 50}, "added_cations_1e14_per_cm2": {"In": 3.63, "Zr": 3.63}, "method": "Learned potentials made this structure. NEP89 quenched the two films, and PET-MAD relaxed them, and then, with every mass set to 25 u, melted the middle of the stack at 5000 K, held it at 3200 K for 4.5 ps, cooled it to 1400 K in 9 ps and then to 100 K, and relaxed it. r²SCAN at 500 eV (PAW, Γ point, dipole correction) then relaxed it for up to 12 steps, towards 0.12 eV/Å. Atoms tagged 0 stayed where the potentials put them, and those tagged 2 moved as one body. The undoped stacks' and crystalline oxides' values were calculated beforehand in the DFT code, with the same PAW files. A threshold shift is the vacuum step of a blank, which is the same stack with a layer of HfO₂, less this stack's.", "check_against_measurements": "This method missed its check: for six elements, differences between mean shifts were 0.32 V off, where 0.25 was allowed and predicting no change gives 0.44. That supports a large change's direction, and not its size. The other quantities are unchecked. No measured shift was compared for In. No measured shift was compared for Zr.", "limits": "There is no silicon channel, gate metal or fixed charge, and the layer was put at the interface by hand. The potentials have no explicit long-range electrostatics. PET-MAD's energies favour large dipoles more than r²SCAN's do, so it probably exaggerates differences between layers. The slab's free faces can set its gap. The melt's height is fixed by an assumed volume for each oxide, which the added thickness mostly repeats.", "note": "This is one small glass. Its step scatters from glass to glass by 0.6 to 1.2 V, depending on the layer, so only the mean of many is a prediction. A state's shares are as the DFT code divides it among the atoms, and another division would give other shares.", "zero_of_the_shifts": "The blank only adds HfO₂ to HfO₂, which should shift nothing, yet its vacuum step lies 0.26 ± 0.05 V from that of the stack with no layer, for an unknown cause. So the zero of these shifts is unsure by about that much, and those from the blank were mostly more negative than the measured ones. This layer's mean shift is negative from the blank and positive from the stack with no layer, so the calculation doesn't show which way it moves a threshold.", "threshold_shift_of_all_cells_V": {"mean": -0.121, "standard_error": 0.066, "cells": 128, "mean_from_the_stack_with_no_layer": 0.144}, "r2SCAN": {"vacuum_step_hafnia_less_silica_eV": -1.45, "slab_gap_eV": 3.752, "highest_filled_state_shares": {"Si": 0.0, "O": 0.96, "Hf": 0.04, "In": 0.0, "Zr": 0.0}, "lowest_empty_state_shares": {"Si": 0.04, "O": 0.54, "Hf": 0.06, "In": 0.32, "Zr": 0.03}, "threshold_shift_V": -0.023, "largest_force_left_eV_per_angstrom": 0.455, "dopants": {"In": {"effective_coordination_number": 4.87, "oxygen_bond_angstrom": 2.149, "share_of_its_oxygens_on_Si": 0.47, "share_of_its_oxygens_on_Hf": 0.53}, "Zr": {"effective_coordination_number": 5.03, "oxygen_bond_angstrom": 2.046, "share_of_its_oxygens_on_Si": 0.42, "share_of_its_oxygens_on_Hf": 0.53}}, "Si_O_Si_bridges": 40, "oxygens_on_one_Si": 16, "O_O_bonds": 0}, "structure_from_the_learned_potentials": {"cell_angstrom": [10.5, 10.5, 29.0], "elements": "Si Si O O O O O Si O O Si O O O Si O O O Si O O Si Si O O O O Si O O O O Si O Si O Si O Si O O O O O Si O Si Si Si O O Si Si O O O O O O Si O O O O O Si O Si Si O Si O O O O Hf O Hf Hf Hf O O O O O O Hf Hf Hf O O O Hf Hf Hf O O O O O Hf O O O O Hf Hf O O Hf O Hf O O O Hf Hf O O O Hf Hf O O Hf O Hf Hf O Hf O Hf O O O O O O O O O O O O In O O O O O O O O In Zr O O Zr O O Zr O In In Zr O", "tags": "0001110101000000110010010001101100011110110111111000000001011011000101102221221221121121121221121121222211112222121212121211112221221111111122221111111111111111111111", "positions_angstrom": [[7.484, 8.54, 6.28], [7.099, 0.85, 6.269], [1.597, 6.34, 5.938], [5.865, 0.051, 13.395], [7.42, 8.137, 13.785], [8.292, 10.484, 11.901], [4.735, 9.194, 8.947], [2.209, 10.21, 11.159], [6.748, 2.186, 5.402], [2.171, 1.045, 10.222], [2.865, 2.581, 6.405], [6.34, 3.605, 7.513], [8.898, 7.745, 6.327], [1.711, 3.65, 5.968], [1.023, 4.974, 6.58], [5.766, 0.5, 7.169], [0.867, 4.861, 12.636], [6.382, 6.312, 12.109], [5.43, 6.338, 6.044], [4.28, 2.982, 5.765], [6.259, 2.982, 15.223], [6.027, 9.98, 8.419], [9.657, 0.68, 8.099], [7.053, 3.74, 12.342], [5.428, 6.012, 7.659], [2.886, 7.628, 7.895], [1.308, 4.886, 8.182], [1.242, 3.458, 11.861], [0.626, 6.293, 10.626], [9.919, 5.189, 6.388], [6.621, 0.12, 9.789], [10.282, 7.242, 13.017], [6.574, 5.019, 8.296], [10.076, 2.051, 8.893], [5.82, 3.424, 5.972], [10.31, 2.821, 11.462], [5.885, 9.634, 16.812], [1.928, 2.538, 12.972], [10.336, 6.007, 12.03], [6.456, 7.503, 5.614], [4.465, 2.297, 10.377], [9.644, 4.468, 9.517], [7.07, 8.876, 7.828], [4.254, 6.276, 16.222], [6.392, 6.89, 13.654], [6.686, 4.886, 9.92], [7.222, 5.098, 11.453], [2.854, 2.782, 14.309], [8.09, 0.48, 10.39], [3.097, 2.569, 8.005], [2.08, 8.963, 5.809], [1.762, 10.338, 6.639], [2.645, 7.499, 6.29], [8.332, 1.097, 7.289], [2.472, 10.2, 8.083], [7.482, 9.965, 5.469], [10.321, 6.966, 8.338], [2.457, 8.868, 10.256], [4.007, 6.961, 5.601], [0.283, 5.633, 9.207], [3.489, 10.306, 12.157], [2.395, 1.121, 5.884], [9.191, 10.277, 9.375], [2.144, 3.578, 10.491], [0.201, 0.15, 6.969], [9.241, 6.435, 7.217], [7.943, 5.784, 7.909], [9.502, 2.94, 10.063], [3.154, 8.936, 8.817], [0.852, 9.988, 11.998], [2.993, 2.372, 9.687], [5.884, 4.93, 5.316], [5.505, 4.353, 21.667], [5.508, 7.853, 21.661], [8.033, 0.86, 21.862], [2.751, 9.605, 18.281], [8.03, 7.858, 21.858], [4.249, 0.853, 23.245], [2.492, 2.58, 17.935], [9.498, 4.355, 23.256], [2.779, 7.85, 21.852], [3.744, 1.564, 19.136], [9.232, 2.934, 19.745], [0.258, 0.866, 21.663], [8.813, 5.47, 11.762], [9.761, 9.858, 14.986], [4.25, 4.351, 23.25], [7.611, 4.241, 19.326], [0.694, 0.762, 15.966], [5.539, 2.605, 23.624], [2.386, 7.981, 13.778], [0.254, 4.353, 21.674], [9.499, 7.856, 23.245], [0.444, 7.919, 19.554], [0.302, 4.295, 19.577], [3.099, 2.599, 23.679], [2.406, 0.664, 17.155], [1.864, 10.265, 14.754], [0.29, 9.608, 23.608], [4.426, 9.412, 19.198], [1.667, 9.604, 22.14], [0.257, 7.852, 21.663], [2.783, 0.856, 21.854], [3.1, 9.601, 23.666], [9.174, 8.318, 18.955], [10.065, 1.171, 19.134], [2.973, 5.956, 17.742], [1.227, 6.091, 20.03], [8.349, 6.111, 23.678], [9.502, 0.857, 23.248], [5.51, 0.863, 21.665], [1.663, 2.603, 22.153], [1.449, 9.664, 19.903], [5.538, 9.604, 23.612], [5.794, 0.628, 17.508], [6.915, 6.106, 22.15], [7.819, 3.645, 14.189], [8.03, 4.356, 21.87], [8.399, 1.714, 14.677], [3.1, 6.106, 23.676], [5.828, 7.822, 19.521], [6.917, 9.608, 22.148], [1.415, 2.607, 19.843], [9.367, 5.169, 18.413], [8.855, 9.013, 17.091], [1.389, 4.554, 17.885], [4.248, 7.85, 23.24], [1.662, 6.1, 22.152], [8.352, 9.607, 23.676], [10.284, 5.519, 16.5], [0.289, 6.108, 23.624], [6.915, 2.607, 22.155], [1.87, 7.794, 18.029], [8.451, 0.743, 18.079], [6.714, 9.651, 20.108], [4.421, 9.305, 16.224], [4.29, 6.687, 18.991], [6.944, 6.078, 19.956], [6.644, 2.564, 20.004], [0.307, 2.13, 17.594], [8.351, 2.606, 23.684], [5.538, 6.105, 23.617], [0.291, 2.603, 23.627], [2.779, 4.352, 21.867], [4.833, 1.439, 12.187], [1.92, 2.568, 15.631], [8.113, 2.137, 10.356], [6.721, 5.566, 14.619], [0.131, 10.015, 17.531], [9.365, 4.445, 15.191], [6.986, 3.824, 17.545], [3.471, 4.302, 14.239], [3.867, 4.022, 17.544], [7.351, 1.788, 16.604], [7.757, 10.12, 13.788], [6.625, 8.443, 17.676], [7.214, 9.946, 15.873], [3.171, 6.29, 14.507], [9.502, 7.307, 16.384], [4.869, 7.423, 13.908], [5.53, 0.859, 19.574], [1.658, 6.077, 15.865], [5.483, 4.583, 16.23], [3.915, 9.688, 14.168], [0.629, 8.946, 13.638], [4.026, 1.692, 14.129]]}, "structure_after_r2SCAN": {"cell_angstrom": [10.5, 10.5, 29.0], "elements": "Si Si O O O O O Si O O Si O O O Si O O O Si O O Si Si O O O O Si O O O O Si O Si O Si O Si O O O O O Si O Si Si Si O O Si Si O O O O O O Si O O O O O Si O Si Si O Si O O O O Hf O Hf Hf Hf O O O O O O Hf Hf Hf O O O Hf Hf Hf O O O O O Hf O O O O Hf Hf O O Hf O Hf O O O Hf Hf O O O Hf Hf O O Hf O Hf Hf O Hf O Hf O O O O O O O O O O O O In O O O O O O O O In Zr O O Zr O O Zr O In In Zr O", "tags": "0001110101000000110010010001101100011110110111111000000001011011000101102221221221121121121221121121222211112222121212121211112221221111111122221111111111111111111111", "positions_angstrom": [[7.484, 8.54, 6.28], [7.099, 0.85, 6.269], [1.597, 6.34, 5.938], [5.808, 0.505, 13.301], [6.922, 8.161, 13.745], [8.301, 10.331, 11.884], [4.735, 9.194, 8.947], [2.193, 10.361, 11.101], [6.748, 2.186, 5.402], [2.144, 1.168, 10.134], [2.865, 2.581, 6.405], [6.34, 3.605, 7.513], [8.898, 7.745, 6.327], [1.711, 3.65, 5.968], [1.023, 4.974, 6.58], [5.766, 0.5, 7.169], [0.838, 4.977, 12.651], [6.361, 6.336, 11.933], [5.43, 6.338, 6.044], [4.28, 2.982, 5.765], [6.203, 3.078, 15.129], [6.027, 9.98, 8.419], [9.657, 0.68, 8.099], [6.798, 3.7, 12.328], [5.428, 6.012, 7.659], [2.886, 7.628, 7.895], [1.308, 4.886, 8.182], [1.227, 3.61, 11.8], [0.473, 6.302, 10.637], [9.919, 5.189, 6.388], [6.636, 0.133, 9.772], [10.141, 7.348, 12.958], [6.574, 5.019, 8.296], [10.076, 2.051, 8.893], [5.82, 3.424, 5.972], [10.326, 2.882, 11.474], [5.592, 9.967, 16.666], [2.019, 2.735, 12.861], [10.213, 6.042, 12.06], [6.456, 7.503, 5.614], [4.406, 2.525, 10.382], [9.608, 4.453, 9.517], [7.07, 8.876, 7.828], [3.916, 6.543, 16.08], [6.054, 6.826, 13.458], [6.703, 4.806, 9.889], [7.141, 5.028, 11.428], [2.616, 3.075, 14.332], [8.103, 0.427, 10.4], [3.097, 2.569, 8.005], [2.08, 8.963, 5.809], [1.762, 10.338, 6.639], [2.645, 7.499, 6.29], [8.332, 1.097, 7.289], [2.472, 10.2, 8.083], [7.482, 9.965, 5.469], [10.321, 6.966, 8.338], [2.545, 8.969, 10.3], [4.007, 6.961, 5.601], [0.252, 5.616, 9.204], [3.375, 10.657, 12.185], [2.395, 1.121, 5.884], [9.202, 10.262, 9.363], [2.074, 3.724, 10.412], [0.201, 0.15, 6.969], [9.241, 6.435, 7.217], [7.943, 5.784, 7.909], [9.507, 2.923, 10.076], [3.154, 8.936, 8.817], [0.753, 10.095, 11.768], [2.958, 2.502, 9.659], [5.884, 4.93, 5.316], [4.962, 4.7, 21.544], [4.964, 8.2, 21.538], [7.49, 1.206, 21.738], [2.249, 10.124, 18.169], [7.487, 8.204, 21.735], [3.706, 1.2, 23.122], [2.042, 2.858, 17.708], [8.955, 4.702, 23.133], [2.236, 8.197, 21.728], [3.089, 1.58, 18.952], [8.779, 3.224, 19.652], [-0.285, 1.213, 21.54], [8.737, 5.302, 11.908], [9.331, 10.028, 14.735], [3.707, 4.698, 23.127], [7.148, 4.55, 19.221], [0.092, 1.204, 15.728], [4.995, 2.952, 23.501], [2.111, 8.468, 13.928], [-0.289, 4.7, 21.55], [8.956, 8.203, 23.122], [0.074, 8.252, 19.435], [-0.137, 4.611, 19.459], [2.556, 2.946, 23.556], [2.048, 1.0, 16.78], [1.263, 10.854, 14.391], [-0.253, 9.954, 23.484], [3.973, 9.661, 18.948], [1.124, 9.95, 22.017], [-0.287, 8.199, 21.54], [2.24, 1.203, 21.731], [2.557, 9.948, 23.542], [8.809, 8.655, 18.862], [9.732, 1.493, 19.194], [2.628, 6.263, 17.59], [0.746, 6.409, 19.934], [7.806, 6.458, 23.555], [8.959, 1.204, 23.125], [4.966, 1.21, 21.542], [1.12, 2.95, 22.03], [0.873, 10.125, 19.768], [4.995, 9.951, 23.489], [5.479, 0.942, 17.414], [6.372, 6.452, 22.027], [7.747, 3.835, 14.163], [7.487, 4.703, 21.747], [8.703, 2.177, 15.025], [2.557, 6.453, 23.553], [5.382, 8.134, 19.361], [6.374, 9.954, 22.025], [0.947, 2.918, 19.782], [8.933, 5.429, 18.282], [8.553, 9.345, 17.0], [1.026, 4.868, 17.817], [3.704, 8.197, 23.117], [1.119, 6.447, 22.029], [7.808, 9.953, 23.553], [9.966, 5.864, 16.438], [-0.254, 6.455, 23.501], [6.371, 2.954, 22.032], [1.558, 8.162, 18.01], [8.179, 0.93, 18.088], [6.193, 10.009, 19.987], [4.215, 9.611, 15.947], [3.91, 6.928, 18.885], [6.497, 6.398, 19.84], [6.115, 2.873, 19.856], [-0.052, 2.392, 17.55], [7.808, 2.952, 23.561], [4.995, 6.451, 23.494], [-0.253, 2.95, 23.504], [2.236, 4.699, 21.744], [4.763, 1.88, 12.264], [1.476, 2.996, 15.482], [8.159, 2.085, 10.443], [6.451, 5.598, 14.489], [-0.156, 10.278, 17.226], [9.153, 4.908, 15.009], [6.545, 4.127, 17.444], [3.297, 4.548, 14.29], [3.476, 4.249, 17.369], [7.164, 2.099, 16.694], [7.432, 10.047, 13.684], [6.248, 8.757, 17.558], [6.964, 10.288, 15.783], [2.806, 6.612, 14.386], [9.169, 7.62, 16.332], [4.487, 7.139, 13.509], [5.007, 1.117, 19.444], [1.315, 6.416, 15.817], [5.062, 4.678, 15.951], [3.337, 10.367, 14.256], [0.309, 9.23, 13.459], [3.827, 1.989, 14.348]]}, "run_times": ["melt and quench of 2 cells with the learned potential PET-MAD, 64 runs (166 atoms): 2,356 to 4,833 s each on 4 vCPUs (AMD EPYC, Intel Xeon).", "r²SCAN relaxation, 128 runs (166 atoms): 92 to 1,070 s each on 16 vCPUs (AMD EPYC, Intel Xeon).", "HSE06 single point, 4 runs (166 atoms): 469 to 972 s each on 16 vCPUs (AMD EPYC, Intel Xeon)."]}